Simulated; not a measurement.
{"material": "amorphous In₆₅W₁₈Ge₁₁Si₆ oxide", "nominal_atomic_percent": {"Ge": 3.85, "In": 22.77, "O": 64.97, "Si": 2.1, "W": 6.3}, "how_its_cells_were_made": "The learned potential PET-MAD-S 1.6 cooled 6 melts of about 98 atoms (starting temperature 3000 to 3600 K) at 66 to 78 K/ps, with its pressure corrected to DFT's, to 45% of their starting temperature, and then to 300 K in a few ps. VASP, in r²SCAN+rVV10 without spin, then relaxed each glass's atoms and volume at 0 K. Springs kept the hot anions from pairing. So fast a quench leaves more disorder than a real glass has, and the composition may really crystallise or unmix.", "cell": "Number 3 of 6. One cell's values scatter about the glass's.", "atoms_in_the_cell": {"Ge": 4, "In": 22, "O": 63, "Si": 2, "W": 6}, "structure": {"method": "A learned potential's quench, last relaxed in r²SCAN+rVV10 by our DFT code.", "cubic_cell_side_angstrom": 11.127, "positions_angstrom": {"Ge": [[3.86, 0.58, 11.06], [2.99, 7.72, 3.56], [2.12, 10.01, 5.71], [7.98, 4.02, 2.4]], "In": [[5.23, 8.18, 6.34], [3.62, 10.92, 3.16], [2.85, 4.51, 2.65], [8.68, 1.83, 4.87], [6.63, 5.42, 7.27], [5.47, 2.88, 4.57], [5.48, 0.14, 6.03], [3.16, 7.02, 9.09], [5.27, 3.2, 0.87], [0.97, 6.71, 0.44], [9.42, 5.3, 5.14], [4.58, 2.52, 8.41], [3.56, 5.28, 6.24], [7.99, 2.59, 7.75], [0.59, 7.35, 6.37], [0.35, 1.48, 10.58], [10.16, 10.77, 7.27], [10.87, 10.67, 3.58], [8.41, 8.63, 5.66], [6.09, 6.08, 3.93], [1.57, 9.88, 9.21], [7.88, 8.51, 9.38]], "O": [[8.18, 6.41, 8.54], [9.74, 10.22, 5.23], [1.8, 8.22, 4.81], [7.34, 2.79, 3.49], [4.54, 7.54, 10.64], [4.74, 1.93, 10.37], [9.45, 1.5, 6.76], [7.47, 10.07, 10.93], [3.14, 3.83, 8.99], [4.19, 6.94, 4.67], [6.55, 9.62, 5.5], [3.44, 9.2, 8.45], [4.82, 3.93, 2.86], [8.96, 9.1, 7.69], [8.23, 8.5, 2.43], [0.9, 3.38, 10.35], [0.02, 0.07, 9.03], [4.76, 10.34, 10.45], [3.11, 3.58, 0.71], [9.51, 3.46, 1.74], [9.55, 8.53, 10.73], [9.32, 3.64, 9.12], [2.32, 5.64, 10.53], [0.56, 1.61, 1.6], [7.51, 1.09, 9.15], [6.99, 7.0, 5.7], [1.72, 10.64, 4.07], [10.04, 3.5, 4.37], [2.23, 0.35, 10.49], [4.81, 0.32, 8.01], [10.85, 9.58, 1.86], [2.03, 0.65, 6.34], [6.96, 4.51, 1.12], [2.54, 4.19, 4.77], [1.16, 2.16, 4.13], [6.85, 1.63, 0.89], [3.78, 2.85, 6.47], [2.23, 6.51, 7.26], [1.55, 8.09, 10.13], [6.28, 3.63, 8.27], [4.04, 0.97, 1.6], [6.79, 1.78, 5.95], [4.41, 1.1, 4.5], [10.72, 5.64, 7.25], [5.4, 6.66, 2.08], [10.46, 6.8, 1.69], [3.86, 9.74, 5.73], [6.03, 9.07, 8.37], [0.8, 4.28, 2.38], [7.28, 7.12, 10.91], [10.01, 7.27, 5.19], [5.53, 4.74, 5.49], [8.06, 5.44, 3.49], [8.41, 4.44, 6.7], [3.71, 8.99, 2.65], [5.2, 4.95, 10.63], [0.92, 3.11, 6.81], [0.94, 9.43, 6.97], [4.82, 6.51, 7.61], [2.33, 6.57, 2.4], [10.55, 5.98, 10.04], [9.78, 1.2, 3.27], [9.53, 0.94, 0.06]], "Si": [[4.8, 10.02, 8.86], [2.39, 4.0, 10.4]], "W": [[7.81, 0.68, 10.86], [10.97, 2.82, 2.73], [9.61, 8.36, 1.38], [2.04, 2.43, 5.73], [5.71, 6.45, 0.3], [9.67, 5.33, 8.69]]}}, "density": {"method": "The volume that VASP's r²SCAN+rVV10 gave after the learned potential's quench.", "known_error": "It was 4% from the measured density (root mean square) in 45 oxide glasses and dense films.", "g_per_cm3": 6.01}, "thermal_conductivity": {"method": "Calculated by the harmonic theory of Allen and Feldman, in r²SCAN+rVV10 without spin, by our plane-wave PAW DFT code. That relaxed the cell's atoms again at its volume, to 0.003 eV/Å, and found its force constants by perturbation theory, at 500 eV and Γ. They were interpolated to 4×4×4 wavevectors, with the long-ranged forces of the Born charges. A mode's diffusivity sums its couplings to the others by the heat flux, and we gave that sum's delta function a Gaussian's standard deviation of 1.1 meV, which is four spacings of the lower half of the modes. The modes have Bose–Einstein statistics, and the structure is frozen at every temperature. Anharmonicity, the long free paths of sound waves, any electrons' heat and a film's interfaces are left out.", "known_error": "It usually reads low, and it failed its check on films. For about 55 bulk oxide glasses at room temperature, it gave a median 0.8 of the measured value, and 0.65 to 1.1 for eight in ten. About a quarter of those were measured as diffusivities, which we multiplied by our own heat capacities. For 19 oxide and nitride films the median was 0.8 too, but that range was 0.5 to 1.6, and it predicted the changes between one laboratory's films no better than assuming none. In–Zn and In–Ga–Zn oxides read 0.45 to 0.75, and no oxide of Hf or Zr could be checked. Other temperatures are nearly unchecked, and the cold values can be much lower still, as Si₃N₄'s was at 100 K.", "at_300_k_w_per_m_k": 0.548, "along_x_y_and_z_at_300_k_w_per_m_k": [0.558, 0.595, 0.49], "by_temperature_w_per_m_k": {"100 K": 0.344, "150 K": 0.43, "200 K": 0.484, "250 K": 0.521, "300 K": 0.548, "400 K": 0.582, "500 K": 0.601, "600 K": 0.613}}, "dielectric_response": {"method": "Perturbation theory in r²SCAN+rVV10 by our DFT code, on a shifted 2×2×2 mesh, with the ions' part from the harmonic modes at Γ. One soft mode can dominate that part in a cell.", "known_error": "These weren't themselves checked against measurements. In 356 oxide cells both constants were a median 2% above those of a method in VASP, whose static constant erred by about 25% against measured oxides. That one was 1.6 to 1.8 times too high for five of nine films with much La or Zr, and only 0.4 to 0.6 of the four highest measured constants, those of Nb₂O₅, SrTa₂O₆, LaLuO₃ and a bismuth borate.", "electronic_dielectric_constant": 3.71, "static_dielectric_constant": 13.0, "mean_born_charges_e": {"Ge": 3.49, "In": 3.3, "O": -1.94, "Si": 3.31, "W": 4.8}}, "run_times": ["r²SCAN+rVV10 relaxation, perturbation theory with a field and Allen–Feldman sums in our DFT code (97 atoms): 584 s on 16 vCPUs (AMD EPYC)."]}